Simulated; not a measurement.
{"formula": "LiB6C", "space_group": "Amm2", "property": "surface energy and band edges", "of": {"face": "(1 2 0)", "termination": "LiB, with 2 B at 0.27 Å beneath it as cut"}, "method": {"name": "r²SCAN on a slab, with HSE06 for the band edges that are marked so", "program": "dft", "known_error": "In our tests on ten faces, ionisation energies were on average 0.4 eV off in HSE06 and 0.8 in r²SCAN, and up to 1.1 and 1.7 too low (MgO), and seven faces' affinities 0.3 and 0.4 eV off on average, and up to 0.9 and 1.2; the surface energy is untested."}, "notes": ["The band edges given are the crystal's own.", "Broken B–B bonds may be left dangling, and a face that rebonds can have a far lower energy and other band edges.", "The surface stress is rough: in our test on one face of a metal, it went from 0.8 to 1.9 N/m with the mesh and the thickness.", "The cut breaks 27.3 B–B (1.72 to 1.83 Å) and 10.9 Li–B (2.22 Å) bonds per nm², for the two new faces together.", "The slab is bare and stoichiometric. A learned potential (PET-OMat) chose its cut and starting positions, from which r²SCAN relaxed it, with its middle held. A reconstruction may have been missed.", "The remaining notes are on the crystal's structure and ground state.", "The gap in r²SCAN is typically 20 to 30% too narrow, by our tests."], "caution": "Some of these results are doubtful; see the notes after them.", "values": {"surface_energy_J_per_m2": 3.17, "ionisation_energy_eV": 5.3, "electron_affinity_eV": 3.8, "ionisation_energy_hse06_eV": 5.58, "electron_affinity_hse06_eV": 3.5, "work_function_eV": 4.55, "gap_at_face_eV": 0.0, "tensile_surface_stress_averaged_over_directions_N_per_m": 0.2, "outer_atoms_move_out_from_slab_middle_A": {"B": -0.12, "Li": -0.01}}, "structure": {"cell": {"a": 4.693, "b": 8.987, "c": 5.635}, "sites": [["Li", "4d", 0, 0.206, 0], ["B", "4c", 0.3171, 0, 0.0634], ["B", "4c", 0.3166, 0, 0.578], ["B", "4e", 0.5, 0.1694, 0.158], ["B", "4e", 0.5, 0.169, 0.4829], ["B", "8f", 0.1937, 0.0978, 0.3214], ["C", "4c", 0.146, 0, 0.8194]], "relaxed_in": "r²SCAN", "starting_structure": "a calculated one from the Materials Project", "slab": {"atoms": 96, "thickness_A": 19.5, "surface_cell": {"a": 5.64, "b": 7.08, "gamma": 113.4}}}, "ground_state": {"method": "r²SCAN", "program": "dft", "energy_above_hull_meV_per_atom": 0, "magnetic_order": "none"}, "notes_on_the_results": {"notes": ["The face has states of its own at the Fermi level. Moments or a larger reconstruction could open a gap and lower the energy.", "HSE06 was run on a mesh that is coarse for a slab with no gap, so its band edges are less sure."]}, "run_times": {"this_property": ["The learned potential PET-OMat, first guess at the structure, which DFT may not use (16 atoms): 10 s on 4 vCPUs (Intel Xeon).", "The learned potential PET-OMat, screening and relaxations of candidate slabs, 3 runs (at most 128 atoms): from 3.6 min (1 face) to 13 min (12 faces) on 16 vCPUs (AMD EPYC), summing to 21 min.", "r²SCAN relaxation in a fixed cell, 2 runs (cell with vacuum): 42 s (48 atoms, 12 k-points, 6 steps) and 53 s (64 atoms, 9 k-points, 15 steps) on 4 vCPUs.", "r²SCAN relaxation in a fixed cell, 5 runs (cell with vacuum): from 16 s (48 atoms, 16 k-points, 6 steps) to 61 s (96 atoms, 49 k-points, 5 steps) on 16 vCPUs (AMD EPYC), summing to 2.7 min.", "r²SCAN relaxation in a fixed cell (64 atoms, 49 k-points, cell with vacuum, 7 steps): 5 s on one H100 GPU.", "r²SCAN single point, 5 runs: from 10 s (16 atoms, 120 k-points) to 59 s (16 atoms, 2,000 k-points) on 4 vCPUs, summing to 2.2 min.", "r²SCAN single point, 12 runs: from 11 s (48 atoms, 20 k-points, cell with vacuum) to 92 s (96 atoms, 100 k-points, cell with vacuum) on 16 vCPUs (AMD EPYC), summing to 8.1 min.", "r²SCAN single point with band energies (80 atoms, 30 k-points, bands at 28 k-points, cell with vacuum): 43 s on 16 vCPUs (AMD EPYC).", "r²SCAN single point with band energies, 2 runs (16 atoms, bands at 1 k-point): 5 s (64 k-points) and 8 s (105 k-points) on 4 vCPUs (AMD EPYC).", "HSE06 single point with band energies (16 atoms, 105 k-points, bands at 3 k-points): 15 s on 16 vCPUs (AMD EPYC).", "HSE06 single point, 3 runs (cell with vacuum): from 32 s (48 atoms, 12 k-points) to 66 s (64 atoms, 16 k-points) on 16 vCPUs, summing to 2.4 min.", "Together these used 9.6 vCPU-hours and 5 s of an H100.", "These runs were for 4 cuts of its faces together."]}}